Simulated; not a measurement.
{"formula": "Zr2InN", "space_group": "P6_3/mmc", "property": "surface energy and work function", "of": {"face": "(1 0 -1 0)", "termination": "half a plane of N, with Zr2In at 0.95 Å beneath it as cut"}, "method": {"name": "r²SCAN on a slab", "program": "dft", "known_error": "In our r²SCAN tests, work functions were 0.2 eV too low on average and up to 0.7 (37 faces of 16 crystals), and five elements' mean surface energies within 21% of measurement; compounds' are untested."}, "notes": ["The surface stress is rough: in our test on one face of a metal, it went from 0.8 to 1.9 N/m with the mesh and the thickness.", "The cut leaves half of one plane on each side, and a face that ends in a whole plane can have very different values.", "The cut breaks 20.4 Zr–Zr (3.14 to 3.29 Å), 12.2 Zr–N (2.27 Å), 8.2 In–In (3.29 Å) and 8.2 Zr–In (3.12 Å) bonds per nm², for the two new faces together.", "The slab is bare and stoichiometric. A learned potential (PET-OMat) chose its cut and starting positions, from which r²SCAN relaxed it. A reconstruction may have been missed, and no other thickness was tried."], "values": {"surface_energy_J_per_m2": 1.75, "work_function_eV": 3.88, "tensile_surface_stress_averaged_over_directions_N_per_m": 0.0, "outer_atoms_move_out_from_slab_middle_A": {"N": -0.3}}, "structure": {"cell": {"a": 3.29, "c": 14.915}, "sites": [["Zr", "4f", "1/3", "2/3", 0.5839], ["In", "2c", "1/3", "2/3", 0.25], ["N", "2a", 0, 0, 0]], "relaxed_in": "r²SCAN", "starting_structure": "a calculated one from the Materials Project", "slab": {"atoms": 32, "thickness_A": 11.4, "surface_cell": {"a": 3.29, "b": 14.92, "gamma": 90.0}}}, "ground_state": {"method": "r²SCAN", "program": "dft", "energy_above_hull_meV_per_atom": 0, "magnetic_order": "none"}, "notes_on_the_results": {"notes": ["Another cut of this face gives 1.77 J/m², as the mean of its two sides."]}, "run_times": {"this_property": ["The learned potential PET-OMat, first guess at the structure, which DFT may not use (8 atoms): 11 s on 4 vCPUs (AMD EPYC).", "The learned potential PET-OMat, screening and relaxations of candidate slabs, 3 runs (at most 112 atoms): from 44 s (1 face) to 4.3 min (13 faces) on 16 vCPUs, summing to 5.8 min.", "r²SCAN relaxation in a fixed cell (8 atoms, 121 k-points, cell with vacuum, 4 steps): 45 s on 4 vCPUs (AMD EPYC).", "r²SCAN relaxation in a fixed cell, 4 runs (cell with vacuum, 6 steps): from 2.6 min (32 atoms, 33 k-points) to 15 min (64 atoms, 22 k-points) on 16 vCPUs (AMD EPYC), summing to 29 min.", "r²SCAN single point, 4 runs (8 atoms): from 6 s (1,445 k-points) to 56 s (1,632 k-points) on 4 vCPUs (AMD EPYC), summing to 1.8 min.", "r²SCAN single point, 5 runs: from 59 s (16 atoms, 816 k-points) to 3.7 min (64 atoms, 34 k-points, cell with vacuum) on 16 vCPUs (AMD EPYC), summing to 8.8 min.", "Together these used 12 vCPU-hours.", "These runs were for 5 cuts of its faces together."]}}